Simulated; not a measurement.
{"formula": "Zn2Si2As3P", "space_group": "C2", "property": "point defect", "of": {"defect": "As vacancy", "site": ["As", "4c", 0.2499, 0.7599, 0.2611]}, "method": {"name": "HSE06 supercell at one k-point, with the atoms held where r²SCAN left them after a search in PBEsol, and corrected for its size", "program": "VASP 6.6.1, with our DFT code for the band gap and the permittivities, and pydefect 0.10.1 for the correction", "known_error": "Seven anion vacancies' levels were 0.5 eV from measured ones on average."}, "notes": ["The remaining notes are on the crystal's structure and ground state.", "The gap in r²SCAN is typically 20 to 30% too narrow, by our tests."], "caution": "Some of these results are doubtful; see the notes after them.", "values": {"host_band_gap_eV": 1.79, "stable_charges": [1, 0, -1, -2], "transition_levels": [{"charges": "+1/0", "above_valence_band_eV": 0.63, "below_conduction_band_eV": 1.16}, {"charges": "0/-1", "above_valence_band_eV": 0.73, "below_conduction_band_eV": 1.06}, {"charges": "-1/-2", "above_valence_band_eV": 1.64, "below_conduction_band_eV": 0.15}]}, "structure": {"cell": {"a": 12.112, "b": 5.557, "c": 5.537, "beta": 116.85}, "sites": [["Zn", "4c", 0.1212, 0, 0.8621], ["Si", "4c", 0.1232, 0.514, 0.3786], ["As", "2a", 0, 0.2726, 0], ["As", "4c", 0.2499, 0.7599, 0.2611], ["P", "2b", 0, 0.74, 0.5]], "relaxed_in": "r²SCAN", "starting_structure": "a calculated one from the Materials Project"}, "ground_state": {"method": "r²SCAN", "program": "our DFT code", "energy_above_hull_meV_per_atom": 4, "magnetic_order": "none"}, "notes_on_the_results": {"notes": ["Charges from +3 to −3 were calculated, in a supercell of 48 atoms whose images lie 10.3 Å apart. There, at one mean-value k-point, away from Γ, VASP relaxed 23 defect structures with PBEsol, and then, with r²SCAN, the best at each charge that the defect held. A relaxation stops, often at its first step in the second functional, once it is predicted to gain under 4 meV more in the first or 8 meV in the second, and that gain is counted. One that runs out of steps may have up to 50 meV left. The size correction (after Kumagai and Oba) uses a static permittivity of 12.2 to 12.3 by axis. Of two sites it is on the one that is lowest at a charge of +3, by 0.08 eV in PBEsol. Its other charges were started only there, and on another site its levels may differ.", "VASP then ran HSE06 on five of the defect's structures and on the perfect cell, with the atoms held. Those are the states that were stable in r²SCAN or might become so, and the hybrid hasn't tested any other charge. The valence-band top is the perfect cell's highest level, moved by r²SCAN's step from its k-point to the true top, and the gap of 1.8 eV is HSE06's by our DFT code.", "As the Fermi level rises through the gap, the defect's charge goes from +1 to 0, then −1, then −2. (+1/0) lies 0.63 eV above the valence-band top and 1.16 eV below the conduction-band bottom. (0/−1) lies 0.73 eV above the valence-band top and 1.06 eV below the conduction-band bottom. (−1/−2) lies 1.64 eV above the valence-band top and 0.15 eV below the conduction-band bottom.", "Counting from the valence-band top, the study from r²SCAN's energies, in the same gap, has (+1/0) at 0.65 eV; (0/−1) at 0.77 eV; (−1/−2) at 1.44 eV.", "At a charge of +1, its 2 nearest Si (at first 2.36 Å away) move about 0.2 Å inwards, and its 2 nearest Zn (at first 2.44 Å away) move about 0.25 Å outwards. At a charge of 0, with one unpaired electron and 48% of the atoms' spin on two Si, its 2 nearest Si (at first 2.36 Å away) move about 0.25 Å inwards, and its 2 nearest Zn (at first 2.44 Å away) move about 0.15 Å outwards. At a charge of −1, one Zn atom nearby moves 1.5 Å towards the site, and then has 2 Si at 2.48 to 2.65 Å, 1 As at 2.81 Å and 1 P at 2.83 Å. At a charge of −2, with one unpaired electron and 50% of the atoms' spin on two Zn, one Zn atom nearby moves 2.4 Å, into the empty site, and then has 2 Si at 2.33 to 2.39 Å and 1 Zn at 2.47 Å.", "That near the conduction-band bottom, and at so high a charge, (−1/−2) may not lie in the gap at all, given the error of the correction for the cell's size.", "At a charge of −2 it has in effect become Zn on As's site beside a vacancy of Zn. No barrier to that change was calculated, so a plain vacancy may persist, with other levels. Only the nearest neighbours are listed, so longer bonds may be left out.", "The charge 0 is stable by only 0.05 eV, which is within this method's error, so it may not be stable at all."]}, "run_times": {"this_property": ["Our DFT code, r²SCAN single point (8 atoms, 60 k-points): 9 s on 4 vCPUs (AMD EPYC).", "Our DFT code, HSE06 single point with band energies (8 atoms, 5×5×5 k-mesh, bands at 3 k-points): 1.8 min on 16 vCPUs (AMD EPYC).", "Our DFT code, r²SCAN single point with band energies (8 atoms, 135 k-points, bands at 4 k-points): 13 s on 4 vCPUs (AMD EPYC).", "Our DFT code, r²SCAN DFPT Γ-point phonons, permittivity and Born charges with their ground state (8 atoms, 128 k-points, 9×9×9 k-mesh for the density and further k-points of its own for the field's response): 88 s on 16 vCPUs (AMD EPYC).", "pydefect, finite-size charge corrections, 28 runs: 1 to 2 s each on 4 vCPUs, summing to 55 s.", "Its runs, timed or not, include those on the perfect crystal, and the semilocal search for the defect's structures."]}}